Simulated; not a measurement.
{"formula": "Mg5Se4S", "space_group": "Immm", "property": "point defect", "of": {"defect": "Se vacancy", "site": ["Se", "4j", 0.5, 0, 0.302]}, "method": {"name": "HSE06 supercell at one k-point, with the atoms held where r²SCAN left them after a search in PBEsol, and corrected for its size", "program": "VASP 6.6.1, with our DFT code for the band gap and the permittivities, and pydefect 0.10.1 for the correction", "known_error": "Seven anion vacancies' levels were 0.5 eV from measured ones on average."}, "notes": ["The remaining notes are on the crystal's structure and ground state.", "The gap in r²SCAN is typically 20 to 30% too narrow, by our tests."], "caution": "Some of these results are doubtful; see the notes after them.", "structure": {"cell": {"a": 3.83, "b": 5.422, "c": 19.167}, "sites": [["Mg", "2a", 0, 0, 0], ["Mg", "4i", 0, 0, 0.2016], ["Mg", "4i", 0, 0, 0.4055], ["Se", "4j", 0.5, 0, 0.0991], ["Se", "4j", 0.5, 0, 0.302], ["S", "2d", 0.5, 0, 0.5]], "relaxed_in": "r²SCAN", "starting_structure": "a calculated one from the Alexandria database"}, "values": {"host_band_gap_eV": 2.69, "stable_charges": [2, 1, 0], "further_charges_may_be_stable": true, "transition_levels": [{"charges": "+2/+1", "above_valence_band_eV": 1.99, "below_conduction_band_eV": 0.71}, {"charges": "+1/0", "above_valence_band_eV": 2.13, "below_conduction_band_eV": 0.56}]}, "ground_state": {"method": "r²SCAN", "program": "our DFT code", "energy_above_hull_meV_per_atom": 17, "magnetic_order": "none"}, "notes_on_the_results": {"notes": ["Charges from +2 to 0 were calculated, in a supercell of 60 atoms whose images lie 11.5 Å apart. There, at one mean-value k-point, away from Γ, VASP relaxed eight defect structures with PBEsol, and then, with r²SCAN, the best at each charge that the defect held. A relaxation stops, often at its first step in the second functional, once it is predicted to gain under 4 meV more in the first or 8 meV in the second, and that gain is counted. One that runs out of steps may have up to 50 meV left. The size correction (after Kumagai and Oba) uses a static permittivity of 16.7 to 18.6 by axis. Of two sites it is on the one that is lowest at a charge of +2, by 0.17 eV in PBEsol. Its other charges were started only there, and on another site its levels may differ.", "VASP then ran HSE06 on three of the defect's structures and on the perfect cell, with the atoms held. Those are the states that were stable in r²SCAN or might become so, and the hybrid hasn't tested any other charge. The valence-band top is the perfect cell's highest level, moved by r²SCAN's step from its k-point to the true top, and the gap of 2.7 eV is HSE06's by our DFT code.", "As the Fermi level rises through the gap, the defect's charge goes from +2 to +1, then 0. (+2/+1) lies 1.99 eV above the valence-band top and 0.71 eV below the conduction-band bottom. (+1/0) lies 2.13 eV above the valence-band top and 0.56 eV below the conduction-band bottom. No negative state was found to be stable in the gap.", "Counting from the valence-band top, the study from r²SCAN's energies, in the same gap, has (+2/+1) at 2.00 eV; (+1/0) at 2.22 eV.", "At a charge of +2, its 6 nearest Mg (at first 2.71 to 2.76 Å away) move about 0.25 Å outwards. At a charge of +1, with one unpaired electron, its 6 nearest Mg (at first 2.71 to 2.76 Å away) move about 0.1 Å outwards. At a charge of 0, its 6 nearest Mg (at first 2.71 to 2.76 Å away) move about 0.1 Å inwards.", "No run was made at a negative charge, since the search stops where PBEsol shows no level of the defect's own for more electrons, so such a state isn't ruled out.", "The charge +1 is stable by only 0.07 eV, which is within this method's error, so it may not be stable at all. HSE06 often makes so wide a gap too narrow, by a few tenths of an eV or, in the widest, by over 2 eV, so levels may lie further from one edge or both than is given, and one just inside the true gap may be missed."]}, "run_times": {"this_property": ["Our DFT code, r²SCAN single point (10 atoms, 48 k-points): 8 s on 4 vCPUs (AMD EPYC).", "Our DFT code, HSE06 single point with band energies (10 atoms, 64 k-points, bands at 1 k-point): 61 s on 16 vCPUs (AMD EPYC).", "Our DFT code, r²SCAN single point with band energies (10 atoms, 144 k-points, bands at 4 k-points): 11 s on 4 vCPUs (AMD EPYC).", "Our DFT code, r²SCAN DFPT Γ-point phonons, permittivity and Born charges with their ground state (10 atoms, 80 k-points, further k-points of its own for the field's response): 34 s on 16 vCPUs (AMD EPYC).", "pydefect, finite-size charge corrections, 9 runs: 2 to 3 s each on 4 vCPUs (AMD EPYC), summing to 22 s.", "Its runs, timed or not, include those on the perfect crystal, and the semilocal search for the defect's structures."]}}